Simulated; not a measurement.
{"formula": "C16H22N2O4S", "space_group": "P1", "property": "relaxed structure and formation energy", "method": {"name": "r²SCAN+rVV10", "program": "dft", "known_error": "On molecular and organic crystals with hydrogen in our tests, none with a Hubbard U, it put 14 formation energies 0.1 eV per atom below their measured enthalpies, and made volumes 5% too small, on average. Its competing phases and elements may have used any of our builds. Put on one zero, their energies agreed within 0.13 meV per atom in nine of ten, but about one magnetic run in fifty ended in another state."}, "notes": ["The hull is built from a list of measured and predicted phases of these elements, in the same method. Most of those were relaxed by a learned potential and then loosely by DFT, which in a few left the potential's cell as it was.", "The formation energy leaves out zero-point energy, which matters with so much hydrogen, and in our tests those of compounds rich in N–H bonds lay 0.06 to 0.19 eV per atom below their measured enthalpies.", "The cohesive energy is relative to free atoms, and not to free molecules.", "An organic compound can lie far above the hull and still keep, since its bonds change only over high barriers.", "The groups are judged by their atoms' distances, and leave out bonds to metals.", "A label such as C1 counts that element's sites, in the structure's order.", "The formation energy is relative to graphite, H₂ molecules, O₂ molecules, N₂ molecules and orthorhombic S₈.", "Our list of phases has no other structure of this formula, so none was compared."], "caution": "Some of these results are doubtful; see the notes after them.", "structure": {"cell": {"a": 5.12, "b": 5.746, "c": 15.14, "alpha": 82.33, "beta": 82.45, "gamma": 68.43}, "sites": [["C", "1a", 0, 0, 0], ["C", "1a", 0.0029, 0.9137, 0.3421], ["C", "1a", 0.0975, 0.1901, 0.0068], ["C", "1a", 0.1441, 0.3622, 0.7134], ["C", "1a", 0.1696, 0.8704, 0.132], ["C", "1a", 0.2742, 0.6978, 0.2139], ["C", "1a", 0.3573, 0.5957, 0.7748], ["C", "1a", 0.4785, 0.6199, 0.8532], ["C", "1a", 0.58, 0.5291, 0.193], ["C", "1a", 0.5684, 0.3395, 0.4378], ["C", "1a", 0.6071, 0.7881, 0.8518], ["C", "1a", 0.6869, 0.9053, 0.5227], ["C", "1a", 0.7299, 0.8165, 0.9268], ["C", "1a", 0.7929, 0.1126, 0.4806], ["C", "1a", 0.865, 0.9802, 0.9254], ["C", "1a", 0.9263, 0.1916, 0.5496], ["H", "1a", 0.0306, 0.3197, 0.5176], ["H", "1a", 0.0796, 0.0282, 0.583], ["H", "1a", 0.0892, 0.3479, 0.9583], ["H", "1a", 0.1149, 0.183, 0.73], ["H", "1a", 0.1405, 0.5842, 0.2297], ["H", "1a", 0.2879, 0.354, 0.6531], ["H", "1a", 0.4239, 0.8526, 0.3091], ["H", "1a", 0.4158, 0.4395, 0.49], ["H", "1a", 0.4632, 0.4976, 0.9133], ["H", "1a", 0.4567, 0.2853, 0.3924], ["H", "1a", 0.5517, 0.9641, 0.5836], ["H", "1a", 0.5971, 0.4322, 0.1342], ["H", "1a", 0.5677, 0.8577, 0.4781], ["H", "1a", 0.6196, 0.9063, 0.7901], ["H", "1a", 0.6524, 0.388, 0.2489], ["H", "1a", 0.6649, 0.4695, 0.4017], ["H", "1a", 0.7157, 0.6405, 0.1787], ["H", "1a", 0.7154, 0.6992, 0.9884], ["H", "1a", 0.7623, 0.2892, 0.5996], ["H", "1a", 0.8655, 0.7382, 0.5419], ["H", "1a", 0.8732, 0.1064, 0.8658], ["H", "1a", 0.9446, 0.5154, 0.7025], ["O", "1a", 0.0337, 1.0137, 0.4133], ["O", "1a", 0.2647, 0.4004, 0.7883], ["O", "1a", 0.3395, 0.7288, 0.7044], ["O", "1a", 0.7852, 0.8939, 0.3246], ["N", "1a", 0.0445, 0.8197, 0.072], ["N", "1a", 0.2497, 0.8349, 0.29], ["S", "1a", 0.2408, 0.1473, 0.1056]], "relaxed_in": "r²SCAN+rVV10", "before_relaxation": {"source": "a measured one from the Crystallography Open Database", "space_group": "P1", "cell": {"a": 5.207, "b": 5.876, "c": 15.339, "alpha": 82.21, "beta": 81.43, "gamma": 72.17}, "sites": [["C", "1a", 0, 0, 0], ["C", "1a", 0.0037, 0.8878, 0.3346], ["C", "1a", 0.0881, 0.1887, 0.0112], ["C", "1a", 0.1415, 0.3898, 0.7058], ["C", "1a", 0.1685, 0.8621, 0.1279], ["C", "1a", 0.2666, 0.6876, 0.2065], ["C", "1a", 0.341, 0.622, 0.7731], ["C", "1a", 0.4753, 0.6329, 0.8499], ["C", "1a", 0.5609, 0.5354, 0.1838], ["C", "1a", 0.5861, 0.2864, 0.4292], ["C", "1a", 0.5956, 0.8026, 0.8524], ["C", "1a", 0.6836, 0.8719, 0.5139], ["C", "1a", 0.7305, 0.8203, 0.9253], ["C", "1a", 0.7965, 0.0739, 0.4723], ["C", "1a", 0.8599, 0.985, 0.9263], ["C", "1a", 0.9225, 0.1586, 0.5406], ["H", "1a", 0.0162, 0.2745, 0.5113], ["H", "1a", 0.0528, 0.0206, 0.5688], ["H", "1a", 0.0728, 0.3283, 0.9706], ["H", "1a", 0.0953, 0.238, 0.7168], ["H", "1a", 0.1496, 0.5775, 0.2207], ["H", "1a", 0.2683, 0.3876, 0.6516], ["H", "1a", 0.3916, 0.8376, 0.2993], ["H", "1a", 0.4485, 0.3653, 0.4751], ["H", "1a", 0.4765, 0.5157, 0.8991], ["H", "1a", 0.4989, 0.2283, 0.388], ["H", "1a", 0.5534, 0.9247, 0.5655], ["H", "1a", 0.5738, 0.4547, 0.1307], ["H", "1a", 0.5918, 0.8265, 0.4707], ["H", "1a", 0.5916, 0.919, 0.8028], ["H", "1a", 0.6167, 0.4149, 0.2335], ["H", "1a", 0.6765, 0.4015, 0.3967], ["H", "1a", 0.6801, 0.6394, 0.1727], ["H", "1a", 0.7277, 0.7083, 0.976], ["H", "1a", 0.7793, 0.235, 0.5857], ["H", "1a", 0.8321, 0.7333, 0.5326], ["H", "1a", 0.8605, 0.0987, 0.8759], ["H", "1a", 0.976, 0.5234, 0.6988], ["O", "1a", 0.0327, 0.986, 0.4056], ["O", "1a", 0.267, 0.4199, 0.7799], ["O", "1a", 0.2982, 0.7733, 0.7113], ["O", "1a", 0.7921, 0.8676, 0.3164], ["N", "1a", 0.05, 0.8124, 0.0671], ["N", "1a", 0.2465, 0.8119, 0.2847], ["S", "1a", 0.2307, 0.1399, 0.1086]]}}, "values": {"formation_energy_eV_per_atom": -0.245, "energy_above_hull_meV_per_atom": 174, "cohesive_energy_eV_per_atom": 4.66, "band_gap_eV": 1.93, "gap_is_direct": true, "least_direct_gap_eV": 1.93, "density_g_per_cm3": 1.37, "volume_Å3_per_atom": 9.09, "magnetic_order": "none", "covalent_groups_of_non_metals_per_formula_unit": {"C16H22N2O4S": 1}, "dimensions_of_bonding": 0, "is_polar": true, "nearest_neighbours_Å": {"H–N": 1.02, "C–H": 1.08, "C–O": 1.22, "C–N": 1.3, "C–C": 1.35, "C–S": 1.7}, "neighbours": {"C1": "2 C at 1.38 and 1.44 Å and 1 N at 1.38 Å", "C2": "2 O at 1.23 and 1.34 Å and 1 N at 1.36 Å", "C3": "1 H at 1.08 Å, 1 C at 1.38 Å and 1 S at 1.70 Å (C–C–S 111°)", "C4": "3 H at 1.09 Å and 1 O at 1.44 Å", "C5": "1 N at 1.30 Å, 1 C at 1.50 Å (N–C–C 124°) and 1 S at 1.74 Å", "C6": "1 H at 1.09 Å, 1 N at 1.45 Å and 2 C at 1.50 and 1.53 Å", "C7": "2 O at 1.22 and 1.35 Å and 1 C at 1.46 Å", "C8, C11, C13 and C15": "1 H at 1.08 to 1.09 Å and 2 C at 1.35 to 1.46 Å (C–C–C 121 to 124°)", "C9, C10, C12 and C16": "3 H at 1.09 Å and 1 C at 1.52 to 1.53 Å", "C14": "1 O at 1.48 Å and 3 C at 1.52 Å", "H1, H2, H3, H4, H5, H6, H8, H9, H10, H11, H12, H13, H14, H15, H16, H17, H18, H19, H20, H21 and H22": "1 C at 1.08 to 1.09 Å", "H7": "1 N at 1.02 Å, facing 1 O at 2.00 Å (N–H···O 170°)", "O1 and O2": "2 C at 1.34 to 1.48 Å (115 to 121° apart)", "O3 and O4": "1 C at 1.22 to 1.23 Å", "N1": "2 C at 1.30 and 1.38 Å (111° apart)", "N2": "1 H at 1.02 Å and 2 C at 1.36 and 1.45 Å (C–N–C 120°)", "S": "2 C at 1.70 and 1.74 Å (89° apart)"}, "lowest_mixture_of_other_formulas": [{"formula": "C", "share_of_atoms": 0.322}, {"formula": "H2O", "space_group": "R-3", "share_of_atoms": 0.267, "formation_energy_eV_per_atom": -1.067, "structure_is_from": "the Materials Project"}, {"formula": "(NH4)2S", "space_group": "Fm-3m", "share_of_atoms": 0.244, "formation_energy_eV_per_atom": -0.377, "structure_is_from": "OQMD"}, {"formula": "CH4", "space_group": "I-43m", "share_of_atoms": 0.167, "formation_energy_eV_per_atom": -0.258, "structure_is_from": "the Materials Project"}], "energy_above_that_mixture_meV_per_atom": 174}, "measured": ["Measured at 173 K: a = 5.207 Å, b = 5.876 Å, c = 15.339 Å, α = 82.21°, β = 81.43° and γ = 72.17° (Breydo et al., Acta Crystallographica C, 2002; COD 2012868). The relaxed volume is 7.0% smaller. In the measured cell, the relaxed fractional coordinates put the farthest atom 0.41 Å from its measured place.", "Measured: volume 9.77 Å³/atom (173 K, diffraction)."], "notes_on_the_results": {"notes": ["DFT reaches this structure both by itself and after a learned potential has taken the relaxation's first steps. No distortion of lower symmetry was looked for, except any that an order of spins or orbitals brings, so the crystal may be unstable against one.", "Its volume ends 7% smaller than in the measured structure from which it began. The calculation leaves out thermal and zero-point expansion.", "The strongest bonds, judged by their lengths, form separate C₁₆H₂₂O₄N₂S groups, and the shortest contact between those is H–O at 2.00 Å. Between atoms other than H it is O–N at 3.00 Å.", "No moments survive from a start with parallel spins.", "The band gap is direct, at the zone-boundary point k = (0.5, 0.5, 0.5). The conduction bands are as low at the zone-boundary point k = (0.5, 0.5, 0), to within 0.01 eV. Here k is in the reciprocal axes of the conventional cell.", "In our tests on crystals of molecules, so narrow a gap in r²SCAN+rVV10 was typically 25 to 40% narrower than HSE06's, which may itself be too narrow."]}, "run_times": {"relaxation_and_ground_state": ["The learned potential PET-MAD, first guess at the structure, which DFT may not use (45 atoms): 25 s on 4 vCPUs (Intel Xeon).", "r²SCAN+rVV10 single point, 2 runs (45 atoms, 24 k-points, spin-polarised): 17 to 18 s each on 16 vCPUs (AMD EPYC).", "r²SCAN+rVV10 relaxation, 5 runs (45 atoms): from 8 s (16 k-points, 2 steps) to 35 s (24 k-points, 13 steps) on 16 vCPUs (AMD EPYC), summing to 1.8 min.", "r²SCAN+rVV10 single point with band energies, 2 runs (45 atoms, 30 k-points): 15 s (bands at 31 k-points) and 29 s (bands at 104 k-points) on 16 vCPUs (AMD EPYC).", "Together these used 52 vCPU-minutes."]}}